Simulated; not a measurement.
{"property": "core-level binding energies and their shifts (XPS)", "surface": "bare Ir(111)", "species": "Sn(NMe2)4 (tetrakis(dimethylamido)tin), adsorbed whole. Its Sn is bonded to 2 Ir of the surface; 2 of its N are each bonded to 1 Ir of the surface.", "structure_from": "r²SCAN+rVV10 in our DFT code relaxed it, after a search with a learned potential. It's the lowest structure found in which the adsorbate stays whole, but the search also met a lower product of a reaction. In that functional it lies at -4.53 eV from the clean slab and the free adsorbate.", "series": ["Core levels after adsorption of the compounds M(NMe2)4 on bare Ir(111), changing the central atom M", "Core levels after adsorption of Sn(NMe2)4 on the close-packed faces of bare metals, changing the metal"], "slab": "The slab was cut from the bulk crystal, with 4 atomic layers. The lowest 2 are held at the bulk's places. Here its cell has 64 Ir, Sn, 8 C, 4 N and 24 H in all, on 1.02 nm², which makes 0.98 of the added species per nm².", "definition": "A binding energy is the energy that takes one electron out of that atom's core shell, with the other electrons relaxed and the nuclei held, as in the main line of an X-ray photoelectron spectrum (XPS). It counts from the Fermi level. For a shift from a gas, the clean face's work function is added. A shift is this line less the other, so that a positive one is a higher binding energy. Its initial-state part is the change in the depth of the shell's Kohn–Sham level without a hole, and its final-state part is the rest, which is negative where the hole is better screened. Satellites, multiplets and vibrations are left out.", "method": "Plane-wave PAW DFT in VASP 6.6.1, in r²SCAN, RPBE and PBEsol, all on that one structure, with a cutoff of 450 eV, real-space projectors, Gaussian smearing of 0.15 eV, a shifted 3×3 mesh, and the Coulomb kernel cut off across the vacuum. The PAW files are Ir, Sn_d, C, N_GW and H. Each energy is the difference of two self-consistent total energies, with and without the hole (ΔSCF). The hole is spherical and has no spin, and the rest of the core is frozen. The runs have no spin. The electron goes to the Fermi level. Our own classical correction, for a charge and its mirror image with the calculated dipole, takes out the repulsion of the hole's periodic images. Charges are Bader's, from critic2, and count the hole's own. They're only a rough guide to a shift, since a hole makes its atom's basin swell, and the border between two atoms of one element moves easily. So a species' gain of Bader electrons overstates what the hole draws from the slab, most of all where its atom is bonded to the surface. A bond here is a distance within about 0.4 Å of the sum of two covalent radii.", "scale": "The calculation gives only differences, so each functional is made to match one measured line of each element, which no shift depends on: Sn 3d5/2 at 484.9 eV from the Fermi level in white tin (as given by the X-Ray Data Booklet); N 1s at 405.52 eV in NH3 gas (as given by Jana and Herbert, 2023); C 1s at 290.84 eV in CH4 gas (as given by Wang and Chong, 2025); Ir 4f7/2 at 60.8 eV from the Fermi level in iridium (as given by the X-Ray Data Booklet).", "known_errors": "Our lab check was on faces of metals, clean and with atoms or small molecules. r²SCAN missed 19 measured shifts of the substrate's own top atoms by 0.07 eV on average, or 20% of their mean size (RPBE by 0.06 eV and PBEsol by 0.06 eV), and by 0.1 at most, and had the right sign in 15 of the 15 of 0.2 eV or more. It missed 34 binding energies by 0.20 eV on average, or 0.05% (RPBE by 0.26 eV and PBEsol by 0.27 eV), and by 0.7 at most. In a change of those from one species or surface to another it missed by 0.29 eV, or 23% of the changes' mean size. That met our own marks. It had no case like this one, with such a species on this sort of substrate, so these values' errors may be larger. The scale of Sn is set in a metallic crystal, and carries over to other materials less well. On such scales r²SCAN's binding energies of gases were off from measurements by -0.1 to +0.1 eV for Sn, -1.2 to -0.3 eV for Ti, -1.1 to -0.3 eV for Cr, +0.3 to +0.4 eV for Fe and +0.2 to +0.9 eV for Co (at most 0.3%), and no other element was tested. A distance between such a line and another element's has that error too, and shifts between like compounds should be surer. On the molecules by which we chose the PAW files, r²SCAN's shifts differed on average from those of all-electron PySCF, whose whole core relaxes, by 0.03 eV for Sn (1%; 5 molecules; 0.17 eV in the final-state part alone), 0.04 eV for N (1%; 8 molecules; 0.02 eV in the final-state part alone) and 0.05 eV for C (1%; 10 molecules; 0.03 eV in the final-state part alone). No all-electron calculation has tested the frozen core of Ir. In tests on Al, Cu or Ru, a line moved by 0.02 eV on average and 0.07 at most with the holes twice as far apart, at the same coverage (6 holes, in PBEsol); by 0.01 eV on average and 0.02 at most with a finer k-mesh (6 holes, in PBEsol); by 0.04 eV on average and 0.14 at most with a cutoff of 600 eV and exact projectors (6 holes, in r²SCAN). At the top of a tall species the holes' distance moved one by 0.11 eV. No thicker slab of a metal was tested. No shift of a surface species from a free molecule was checked against measurements, and such a one also has the error of the face's vacuum level. The lines are for this coverage, and include the field of the species in the other cells. In three PBEsol tests outside metals, a quarter of the coverage moved a line by 0.14 to 0.37 eV, or 14 to 27% of the species' change to the vacuum level. A line also depends on its structure: bonds 0.02 Å shorter moved one molecule's Hf 4f by 0.22 eV.", "doubts_on_the_structure": ["It counts as whole, but has 2 Sn–N bonds stretched by over 18%, and so has gone part of the way to a reaction."], "substrate": {"about": "Its own lines are of a hole in a supercell of 64 atoms of the bulk crystal, at the slab's calculated lattice. The scales' crystals have lattices of their own, so even a pure metal's line can differ a little from the one that sets its scale.", "binding_energy_eV": {"Ir 4f7/2": {"r²SCAN": 60.81, "RPBE": 60.81, "PBEsol": 60.81}}, "clean_face's_work_function_eV": {"r²SCAN": 5.56, "RPBE": 5.35, "PBEsol": 5.64}, "work_function_with_the_species_in_r²SCAN_eV": 4.24}, "lines": [{"line": "Sn 3d5/2", "atom": "Sn1", "which_is": "Sn in Sn(NMe2)4, bonded to 4 N, and to 2 Ir of the surface", "atoms_like_it_with_itself": 1, "bond_lengths_ang": {"N": [2.08, 2.08, 2.4, 2.4], "surface Ir": [2.77, 2.77]}, "height_over_the_clean_face's_outermost_heavy_atom_ang": 2.4, "binding_energy_eV": {"r²SCAN": 485.06, "RPBE": 485.04, "PBEsol": 484.99}, "shifts": [{"from": "free Sn(NMe2)4's Sn bonded to 4 N", "eV": {"r²SCAN": -0.85, "RPBE": -0.93, "PBEsol": -0.7}, "initial-state_part_in_r²SCAN_eV": 1.48, "final-state_part_in_r²SCAN_eV": -2.33}], "in_r²SCAN": {"bader_charge_without_and_with_the_hole_e": [1.77, 1.84], "species'_gain_of_bader_electrons_with_the_hole": 0.9, "correction_for_the_hole's_images_already_included_eV": -0.01}}, {"line": "N 1s", "atom": "N2", "which_is": "N in Sn(NMe2)4, bonded to 2 C and Sn, and to Ir of the surface", "atoms_like_it_with_itself": 2, "bond_lengths_ang": {"C": [1.46, 1.46], "Sn": [2.4], "surface Ir": [2.11]}, "height_over_the_clean_face's_outermost_heavy_atom_ang": 2.2, "binding_energy_eV": {"r²SCAN": 397.68, "RPBE": 397.77, "PBEsol": 397.95}, "shifts": [{"from": "free Sn(NMe2)4's N bonded to 2 C and Sn", "eV": {"r²SCAN": -0.13, "RPBE": -0.19, "PBEsol": 0.05}, "initial-state_part_in_r²SCAN_eV": 2.47, "final-state_part_in_r²SCAN_eV": -2.6}], "in_r²SCAN": {"bader_charge_without_and_with_the_hole_e": [-1.13, -1.14], "species'_gain_of_bader_electrons_with_the_hole": 0.76, "correction_for_the_hole's_images_already_included_eV": -0.01}}, {"line": "C 1s", "atom": "C3", "which_is": "C in Sn(NMe2)4, bonded to 3 H and N", "atoms_like_it_with_itself": 8, "bond_lengths_ang": {"H": [1.09, 1.1, 1.1], "N": [1.45]}, "height_over_the_clean_face's_outermost_heavy_atom_ang": 5.1, "doubt": "The hole draws much of an electron from the slab, although it lies over 4 Å above the surface. That state may be weak in a spectrum, whose main line would then lie higher.", "binding_energy_eV": {"r²SCAN": 285.0, "RPBE": 285.05, "PBEsol": 285.05}, "shifts": [{"from": "free Sn(NMe2)4's C bonded to 3 H and N", "eV": {"r²SCAN": -0.4, "RPBE": -0.48, "PBEsol": -0.25}, "initial-state_part_in_r²SCAN_eV": 1.23, "final-state_part_in_r²SCAN_eV": -1.63}], "in_r²SCAN": {"bader_charge_without_and_with_the_hole_e": [0.36, -0.74], "species'_gain_of_bader_electrons_with_the_hole": 0.66, "range_of_the_like_atoms'_initial-state_shifts_from_this_one_eV": [-0.19, 0.25], "correction_for_the_hole's_images_already_included_eV": -0.18}}, {"line": "N 1s", "atom": "N4", "which_is": "N in Sn(NMe2)4, bonded to 2 C and Sn", "atoms_like_it_with_itself": 2, "bond_lengths_ang": {"C": [1.44, 1.45], "Sn": [2.08]}, "height_over_the_clean_face's_outermost_heavy_atom_ang": 3.8, "binding_energy_eV": {"r²SCAN": 397.0, "RPBE": 397.06, "PBEsol": 397.23}, "shifts": [{"from": "free Sn(NMe2)4's N bonded to 2 C and Sn", "eV": {"r²SCAN": -0.82, "RPBE": -0.91, "PBEsol": -0.67}, "initial-state_part_in_r²SCAN_eV": 1.23, "final-state_part_in_r²SCAN_eV": -2.05}], "in_r²SCAN": {"bader_charge_without_and_with_the_hole_e": [-1.25, -1.18], "species'_gain_of_bader_electrons_with_the_hole": 0.69, "correction_for_the_hole's_images_already_included_eV": -0.07}}, {"line": "Ir 4f7/2", "atom": "Ir5", "which_is": "surface Ir bonded to 9 Ir, and to N of the species", "atoms_like_it_with_itself": 2, "bond_lengths_ang": {"Ir": "2.70 to 2.78", "species N": [2.11]}, "height_over_the_clean_face's_outermost_heavy_atom_ang": 0.1, "binding_energy_eV": {"r²SCAN": 60.69, "RPBE": 60.69, "PBEsol": 60.69}, "shifts": [{"from": "the substrate's own line", "eV": {"r²SCAN": -0.12, "RPBE": -0.12, "PBEsol": -0.11}, "initial-state_part_in_r²SCAN_eV": -0.22, "final-state_part_in_r²SCAN_eV": 0.1}], "in_r²SCAN": {"bader_charge_without_and_with_the_hole_e": [0.16, -0.01], "correction_for_the_hole's_images_already_included_eV": 0.0}}, {"line": "Ir 4f7/2", "atom": "Ir6", "which_is": "surface Ir bonded to 9 Ir, and to Sn of the species", "atoms_like_it_with_itself": 2, "bond_lengths_ang": {"Ir": "2.69 to 2.76", "species Sn": [2.77]}, "height_over_the_clean_face's_outermost_heavy_atom_ang": 0.0, "binding_energy_eV": {"r²SCAN": 60.3, "RPBE": 60.31, "PBEsol": 60.33}, "shifts": [{"from": "the substrate's own line", "eV": {"r²SCAN": -0.51, "RPBE": -0.5, "PBEsol": -0.48}, "initial-state_part_in_r²SCAN_eV": -0.57, "final-state_part_in_r²SCAN_eV": 0.06}], "in_r²SCAN": {"bader_charge_without_and_with_the_hole_e": [-0.22, -0.36], "correction_for_the_hole's_images_already_included_eV": 0.0}}], "agreement_of_the_functionals": {"shifts_whose_sign_they_agree_on": 5, "shifts_whose_sign_they_disagree_on": 0, "other_shifts_within_0.1_eV_of_zero_in_one_or_more": 1, "their_mean_span": "0.16 eV, or 35% of the shifts' mean size"}, "clean_face's_top_atoms'_binding_energies_in_r²SCAN_eV": ["Ir bonded to 9 Ir, 0.0 Å deep: 60.34", "Ir bonded to 12 Ir, 2.2 Å deep: 60.96"], "structure": {"about": "In Å, with z along the outward normal. The atoms with lines are numbered, and the rest of the species and the slab's nearest atoms follow.", "cell_ang": [[10.844, 0.0, 0.0], [-5.422, 9.391, 0.0], [0.0, 0.0, 23.0]], "atoms": ["Sn1 0.00 0.00 0.00", "N2 2.06 1.22 -0.21", "C3 1.36 -0.83 2.62", "N4 -0.75 1.33 1.41", "Ir5 2.06 1.20 -2.31", "Ir6 0.68 -1.19 -2.41", "N 0.76 -1.33 1.41", "C 1.27 -2.64 1.08", "H 2.45 -1.01 2.65", "H 0.93 -1.34 3.50", "H 1.19 0.24 2.75", "H 0.88 -3.00 0.13", "H 0.99 -3.36 1.86", "H 2.37 -2.66 1.00", "C -2.03 -2.55 0.39", "N -2.06 -1.21 -0.21", "C -3.19 -0.50 0.37", "H -1.92 -2.46 1.48", "H -1.20 -3.14 0.00", "H -2.96 -3.10 0.16", "H -4.15 -0.93 0.02", "H -3.17 -0.58 1.46", "H -3.17 0.56 0.08", "C 2.03 2.55 0.39", "C 3.20 0.51 0.37", "H 2.96 3.11 0.15", "H 1.19 3.14 0.00", "H 1.93 2.47 1.48", "H 3.18 -0.55 0.09", "H 3.19 0.60 1.46", "H 4.15 0.94 0.00", "C -1.34 0.84 2.63", "C -1.27 2.64 1.08", "H -1.16 -0.23 2.76", "H -2.42 1.02 2.67", "H -0.90 1.36 3.51", "H -0.89 3.00 0.12", "H -0.99 3.37 1.85", "H -2.37 2.65 1.01", "Ir -2.07 -1.20 -2.32", "Ir 4.76 1.18 -2.46", "Ir 0.66 3.54 -2.46", "Ir -0.67 -3.55 -2.46", "Ir 6.06 -1.19 -2.46", "Ir 7.43 1.20 -2.46", "Ir 3.39 -1.20 -2.46", "Ir 3.39 3.54 -2.46", "Ir 2.02 -0.38 -4.60", "Ir 0.66 -2.73 -4.62", "Ir -0.69 -0.40 -4.58", "Ir 2.00 5.85 -2.46", "Ir 2.03 -3.53 -2.45", "Ir 3.36 1.94 -4.60", "Ir -0.71 1.19 -2.41", "Ir 0.67 1.94 -4.60", "Ir -2.05 3.52 -2.45"]}, "run_times": ["the ground state of a slab in VASP, in PBEsol and then RPBE and then r²SCAN (101 atoms): 2,863 s on 16 vCPUs (AMD EPYC).", "a core hole of a slab in VASP, in PBEsol and then RPBE and then r²SCAN, 6 runs (101 atoms): 2,162 to 2,845 s each on 16 vCPUs (AMD EPYC, Intel Xeon)."]}